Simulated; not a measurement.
{"material": "amorphous SiO₂/largely crystalline HfO₂ with an oxide layer of 75% La and 25% P", "family": "dipole layers between amorphous silica and largely crystalline hafnia", "design": {"dopant": "La", "codopant": "P", "share": 25}, "added_cations_1e14_per_cm2": {"La": 5.44, "P": 1.81}, "method": "Learned potentials made this structure. NEP89 quenched the two films, and PET-MAD relaxed them, and then, with every mass set to 25 u, melted the middle of the stack at 5000 K, held it at 3200 K for 4.5 ps, cooled it to 1400 K in 9 ps and then to 100 K, and relaxed it. r²SCAN at 500 eV (PAW, Γ point, dipole correction) then relaxed it for up to 12 steps, towards 0.12 eV/Å. Atoms tagged 0 stayed where the potentials put them, and those tagged 2 moved as one body. The undoped stacks' and crystalline oxides' values were calculated beforehand in the DFT code, with the same PAW files. A threshold shift is the vacuum step of a blank, which is the same stack with a layer of HfO₂, less this stack's. In trials with P alone, no chain of bonds joined the silica to the hafnia in 3 of 16 cells. The shift of such a cell is that of two separate faces with the oxide between them, and not of a bonded gate stack.", "check_against_measurements": "This method missed its check: for six elements, differences between mean shifts were 0.32 V off, where 0.25 was allowed and predicting no change gives 0.44. That supports a large change's direction, and not its size. The other quantities are unchecked. No measured shift was compared for P.", "limits": "There is no silicon channel, gate metal or fixed charge, and the layer was put at the interface by hand. The potentials have no explicit long-range electrostatics. PET-MAD's energies favour large dipoles more than r²SCAN's do, so it probably exaggerates differences between layers. The slab's free faces can set its gap. The melt's height is fixed by an assumed volume for each oxide, which the added thickness mostly repeats.", "note": "This is one small glass. Its step scatters from glass to glass by 0.6 to 1.2 V, depending on the layer, so only the mean of many is a prediction. A state's shares are as the DFT code divides it among the atoms, and another division would give other shares.", "zero_of_the_shifts": "The blank only adds HfO₂ to HfO₂, which should shift nothing, yet its vacuum step lies 0.26 ± 0.05 V from that of the stack with no layer, for an unknown cause. So the zero of these shifts is unsure by about that much, and those from the blank were mostly more negative than the measured ones.", "threshold_shift_of_all_cells_V": {"mean": -0.515, "standard_error": 0.074, "cells": 128, "mean_from_the_stack_with_no_layer": -0.25}, "r2SCAN": {"vacuum_step_hafnia_less_silica_eV": 0.744, "slab_gap_eV": 2.728, "highest_filled_state_shares": {"O": 0.95, "Si": 0.0, "Hf": 0.05, "La": 0.0, "P": 0.0}, "lowest_empty_state_shares": {"O": 0.56, "Si": 0.44, "Hf": 0.0, "La": 0.0, "P": 0.0}, "threshold_shift_V": -1.54, "largest_force_left_eV_per_angstrom": 0.129, "dopants": {"La": {"effective_coordination_number": 5.26, "oxygen_bond_angstrom": 2.417, "share_of_its_oxygens_on_Si": 0.33, "share_of_its_oxygens_on_Hf": 0.42}, "P": {"effective_coordination_number": 3.94, "oxygen_bond_angstrom": 1.549, "share_of_its_oxygens_on_Si": 0.0, "share_of_its_oxygens_on_Hf": 0.38}}, "Si_O_Si_bridges": 44, "oxygens_on_one_Si": 7, "O_O_bonds": 0}, "structure_from_the_learned_potentials": {"cell_angstrom": [10.5, 10.5, 30.0], "elements": "O Si O O Si O O O Si O O O Si Si O O Si O O Si Si Si O O O O O O O Si Si O O Si O Si Si O Si O O O O O O O Si O O Si O Si O Si O Si O O O Si O O O Si O O Si Si O O O O O O Hf O O Hf O Hf O Hf O O Hf O O O O O O Hf O O Hf Hf O O Hf O Hf O O O O O O Hf Hf Hf O Hf O Hf Hf O Hf O O O O Hf O O O Hf Hf O O Hf O O O Hf O O Hf O O O Hf O O O O La O O O La O O O O O O P O La O La La La O O P", "tags": "1110100111100111100000000110110111001101000010001111101001101001000010112221222212112121221121211111221121111122211211221122122112221211122212211111111111111111111111", "positions_angstrom": [[9.328, 6.25, 14.832], [9.061, 10.394, 13.922], [6.072, 6.283, 9.255], [5.727, 4.44, 7.481], [2.898, 8.286, 11.051], [9.86, 3.636, 6.081], [4.069, 10.345, 7.82], [7.432, 6.601, 12.991], [0.542, 1.734, 12.088], [6.79, 3.792, 9.781], [1.991, 7.925, 18.84], [3.89, 1.062, 5.477], [5.192, 7.603, 6.265], [4.554, 9.389, 13.118], [0.951, 4.977, 10.435], [3.273, 5.687, 9.234], [1.685, 6.054, 9.478], [2.062, 2.992, 5.83], [9.553, 6.292, 6.239], [6.739, 4.906, 8.638], [4.602, 10.347, 6.274], [10.162, 10.208, 6.707], [0.714, 2.523, 8.017], [4.682, 3.587, 5.393], [3.867, 2.398, 7.736], [8.585, 9.027, 13.117], [2.091, 1.308, 12.469], [0.279, 1.008, 5.91], [8.692, 2.004, 9.241], [8.195, 8.376, 9.377], [3.622, 2.554, 6.116], [1.705, 7.383, 10.439], [4.427, 0.224, 12.125], [7.422, 8.118, 12.496], [6.201, 0.14, 6.442], [4.479, 6.776, 9.109], [8.615, 5.57, 13.541], [0.454, 1.431, 10.491], [4.22, 1.172, 8.762], [3.336, 1.474, 10.059], [7.399, 4.626, 5.505], [4.439, 8.884, 5.567], [8.222, 4.952, 7.952], [5.248, 6.187, 5.47], [5.85, 1.373, 9.187], [1.017, 6.368, 7.946], [5.783, 4.693, 5.888], [9.318, 7.638, 8.575], [1.487, 5.564, 13.173], [0.555, 4.889, 12.079], [2.357, 9.773, 10.755], [3.05, 0.596, 11.374], [7.779, 0.779, 14.262], [8.778, 4.847, 6.405], [4.342, 9.928, 14.584], [7.301, 9.563, 6.945], [8.658, 9.953, 6.166], [0.342, 3.28, 12.355], [5.988, 8.768, 12.692], [10.303, 7.266, 7.33], [7.153, 1.882, 11.486], [10.142, 0.188, 8.261], [4.367, 7.405, 7.635], [7.146, 2.182, 9.913], [7.586, 9.566, 8.547], [0.325, 8.695, 6.677], [10.347, 1.604, 9.028], [0.586, 2.57, 6.402], [9.547, 5.497, 12.199], [6.732, 8.081, 6.542], [7.822, 8.129, 10.843], [4.261, 7.918, 10.22], [8.737, 9.439, 22.593], [5.238, 6.716, 22.792], [1.739, 8.191, 24.178], [10.458, 6.981, 17.11], [3.48, 1.795, 24.601], [10.484, 0.354, 23.072], [5.231, 4.187, 22.595], [10.485, 5.603, 23.078], [0.368, 4.136, 16.788], [5.24, 8.19, 24.182], [5.226, 5.319, 19.215], [2.233, 8.41, 15.725], [6.986, 0.352, 23.079], [3.587, 0.076, 20.806], [6.984, 1.792, 24.607], [7.106, 5.323, 20.97], [10.488, 9.486, 24.545], [1.736, 6.716, 22.79], [1.912, 2.821, 18.38], [8.774, 3.982, 20.47], [1.734, 1.467, 22.786], [8.783, 5.349, 18.945], [8.732, 2.939, 24.183], [1.786, 9.204, 20.447], [6.99, 2.833, 20.505], [5.257, 7.84, 18.884], [6.944, 1.513, 18.864], [3.323, 2.776, 20.563], [1.732, 2.938, 24.179], [6.991, 9.486, 24.555], [3.557, 8.041, 20.797], [8.678, 0.118, 18.874], [3.487, 7.046, 24.601], [5.332, 10.485, 18.79], [3.423, 5.32, 20.979], [5.16, 3.805, 20.481], [10.337, 1.28, 19.226], [3.551, 6.606, 19.359], [10.484, 1.792, 24.603], [3.486, 5.603, 23.077], [8.737, 6.717, 22.791], [3.53, 1.238, 19.014], [1.736, 4.024, 20.452], [8.735, 1.469, 22.789], [0.074, 6.658, 19.088], [10.48, 8.125, 20.473], [3.49, 9.489, 24.553], [10.489, 7.044, 24.606], [8.81, 2.706, 18.815], [8.652, 9.254, 20.432], [5.243, 9.437, 22.597], [5.236, 1.465, 22.793], [6.983, 8.032, 20.774], [8.739, 8.19, 24.179], [6.985, 5.602, 23.08], [10.49, 5.35, 20.909], [1.608, 0.256, 19.179], [3.485, 0.353, 23.076], [6.975, 4.235, 24.556], [1.742, 9.438, 22.592], [0.09, 2.802, 20.558], [5.232, 2.94, 24.181], [6.974, 0.079, 20.897], [10.32, 0.095, 20.947], [5.306, 9.253, 20.472], [8.726, 4.189, 22.598], [6.989, 7.042, 24.607], [1.732, 4.187, 22.596], [6.96, 6.553, 19.351], [10.477, 4.234, 24.552], [3.481, 4.238, 24.553], [5.112, 2.52, 18.864], [9.853, 9.815, 15.202], [1.724, 0.128, 15.457], [7.071, 2.157, 16.984], [6.866, 5.982, 17.255], [3.374, 8.325, 12.609], [8.637, 7.998, 16.348], [4.239, 6.367, 16.85], [6.068, 7.539, 15.624], [8.083, 4.098, 13.982], [1.787, 5.444, 18.99], [3.222, 0.419, 17.16], [10.119, 0.759, 12.984], [5.656, 6.139, 16.208], [2.108, 2.622, 15.782], [4.369, 8.968, 16.784], [0.232, 1.61, 17.078], [1.503, 6.282, 15.474], [6.589, 2.443, 13.567], [8.331, 3.944, 16.75], [5.731, 4.937, 15.312], [8.516, 7.901, 18.749], [1.198, 2.855, 16.963]]}, "structure_after_r2SCAN": {"cell_angstrom": [10.5, 10.5, 30.0], "elements": "O Si O O Si O O O Si O O O Si Si O O Si O O Si Si Si O O O O O O O Si Si O O Si O Si Si O Si O O O O O O O Si O O Si O Si O Si O Si O O O Si O O O Si O O Si Si O O O O O O Hf O O Hf O Hf O Hf O O Hf O O O O O O Hf O O Hf Hf O O Hf O Hf O O O O O O Hf Hf Hf O Hf O Hf Hf O Hf O O O O Hf O O O Hf Hf O O Hf O O O Hf O O Hf O O O Hf O O O O La O O O La O O O O O O P O La O La La La O O P", "tags": "1110100111100111100000000110110111001101000010001111101001101001000010112221222212112121221121211111221121111122211211221122122112221211122212211111111111111111111111", "positions_angstrom": [[9.299, 5.972, 14.598], [9.134, 10.236, 13.818], [6.066, 6.283, 9.244], [5.727, 4.44, 7.481], [2.828, 8.209, 11.018], [9.86, 3.636, 6.081], [4.069, 10.345, 7.82], [7.468, 6.358, 12.692], [0.568, 1.628, 12.041], [6.796, 3.788, 9.77], [2.227, 7.807, 18.359], [3.89, 1.062, 5.477], [5.192, 7.603, 6.265], [4.663, 9.327, 12.856], [1.049, 4.776, 10.308], [3.305, 5.654, 9.179], [1.712, 5.956, 9.436], [2.062, 2.992, 5.83], [9.553, 6.292, 6.239], [6.739, 4.906, 8.638], [4.602, 10.347, 6.274], [10.162, 10.208, 6.707], [0.714, 2.523, 8.017], [4.682, 3.587, 5.393], [3.867, 2.398, 7.736], [8.617, 8.747, 13.225], [2.1, 1.11, 12.429], [0.279, 1.008, 5.91], [8.701, 1.989, 9.303], [8.262, 8.432, 9.387], [3.622, 2.554, 6.116], [1.674, 7.239, 10.448], [4.45, 0.031, 11.752], [7.472, 7.932, 12.439], [6.201, 0.14, 6.442], [4.479, 6.776, 9.109], [8.643, 5.337, 13.267], [0.527, 1.402, 10.442], [4.22, 1.172, 8.762], [3.215, 1.422, 9.971], [7.399, 4.626, 5.505], [4.439, 8.884, 5.567], [8.222, 4.952, 7.952], [5.248, 6.187, 5.47], [5.821, 1.391, 9.204], [1.017, 6.368, 7.946], [5.783, 4.693, 5.888], [9.318, 7.638, 8.575], [1.68, 5.479, 12.946], [0.681, 4.75, 11.957], [2.217, 9.661, 10.669], [2.994, 0.465, 11.233], [7.816, 0.499, 14.214], [8.778, 4.847, 6.405], [4.607, 10.048, 14.257], [7.301, 9.563, 6.945], [8.658, 9.953, 6.166], [0.478, 3.168, 12.375], [6.025, 8.574, 12.457], [10.303, 7.266, 7.33], [7.061, 1.864, 11.554], [10.142, 0.188, 8.261], [4.367, 7.405, 7.635], [7.122, 2.18, 10.007], [7.586, 9.566, 8.547], [0.325, 8.695, 6.677], [10.347, 1.604, 9.028], [0.586, 2.57, 6.402], [9.67, 5.344, 12.001], [6.732, 8.081, 6.542], [7.99, 8.162, 10.853], [4.204, 7.915, 10.187], [8.975, 9.283, 22.076], [5.476, 6.56, 22.276], [1.976, 8.034, 23.661], [10.738, 6.823, 16.652], [3.718, 1.638, 24.085], [10.722, 0.198, 22.555], [5.469, 4.03, 22.079], [10.722, 5.446, 22.562], [0.781, 4.049, 16.277], [5.478, 8.033, 23.666], [5.455, 5.201, 18.724], [2.598, 8.334, 15.367], [7.224, 0.196, 22.562], [3.837, -0.064, 20.286], [7.222, 1.636, 24.09], [7.343, 5.158, 20.448], [10.726, 9.329, 24.028], [1.974, 6.559, 22.274], [2.294, 2.738, 17.858], [9.02, 3.835, 19.953], [1.972, 1.31, 22.269], [9.021, 5.216, 18.432], [8.97, 2.782, 23.666], [2.029, 9.089, 19.941], [7.241, 2.692, 19.934], [5.506, 7.719, 18.397], [7.182, 1.461, 18.246], [3.584, 2.639, 20.084], [1.97, 2.782, 23.663], [7.229, 9.329, 24.039], [3.799, 7.915, 20.309], [8.878, -0.006, 18.33], [3.725, 6.89, 24.085], [5.63, 10.388, 18.276], [3.662, 5.174, 20.47], [5.408, 3.674, 19.973], [10.552, 1.128, 18.7], [3.789, 6.487, 18.893], [10.722, 1.635, 24.086], [3.724, 5.446, 22.56], [8.975, 6.56, 22.274], [3.792, 1.124, 18.534], [2.001, 3.881, 19.945], [8.972, 1.313, 22.273], [0.33, 6.538, 18.64], [10.722, 8.014, 19.99], [3.728, 9.332, 24.037], [10.727, 6.887, 24.09], [9.055, 2.575, 18.259], [8.872, 9.135, 19.93], [5.481, 9.28, 22.08], [5.474, 1.309, 22.276], [7.217, 7.877, 20.284], [8.977, 8.033, 23.663], [7.223, 5.445, 22.564], [10.728, 5.206, 20.386], [1.843, 0.158, 18.679], [3.723, 0.196, 22.559], [7.213, 4.078, 24.04], [1.98, 9.281, 22.076], [0.344, 2.671, 19.991], [5.47, 2.784, 23.665], [7.219, -0.074, 20.407], [10.528, -0.026, 20.416], [5.567, 9.135, 19.976], [8.964, 4.032, 22.082], [7.227, 6.886, 24.091], [1.97, 4.031, 22.08], [7.185, 6.413, 18.867], [10.715, 4.078, 24.036], [3.719, 4.081, 24.037], [5.347, 2.424, 18.327], [10.102, 9.724, 15.001], [1.961, -0.002, 15.058], [7.255, 2.217, 16.365], [7.046, 5.818, 16.737], [3.369, 8.298, 12.553], [8.866, 7.86, 15.943], [4.432, 6.249, 16.378], [6.252, 7.384, 15.102], [8.185, 3.856, 13.72], [2.04, 5.322, 18.484], [3.496, 0.314, 16.709], [10.075, 0.609, 12.781], [5.84, 6.0, 15.709], [2.482, 2.495, 15.283], [4.677, 8.878, 16.372], [0.553, 1.561, 16.581], [1.967, 6.17, 15.224], [6.518, 2.288, 13.892], [8.794, 3.965, 16.277], [5.789, 4.804, 14.804], [8.758, 7.752, 18.286], [1.58, 2.751, 16.461]]}, "run_times": ["melt and quench of 2 cells with the learned potential PET-MAD, 64 runs (166 atoms): 2,518 to 6,995 s each on 4 vCPUs (AMD EPYC, Intel Xeon).", "r²SCAN relaxation, 128 runs (166 atoms): 120 to 967 s each on 16 vCPUs (AMD EPYC, Intel Xeon).", "HSE06 single point, 4 runs (166 atoms): 465 to 1,938 s each on 16 vCPUs (AMD EPYC, Intel Xeon)."]}